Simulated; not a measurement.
{"formula": "Cd2(OH)3Cl", "space_group": "Pnma", "property": "large polarons", "method": {"name": "r²SCAN, by Fröhlich's model and Feynman's solution of it, from the band masses, the Born charges and the vibrations at Γ", "program": "dft", "known_error": "In our tests on six simple semiconductors and halides, the electrons' coupling lay within 20% of the value that follows from measurements in five (listed by Devreese, arXiv:cond-mat/0004497) and was half of it in CuCl (whose measured phonon we took from memory), and holes, edges of d or f bands and compounds of Pb, Bi or Po weren't tested."}, "notes": ["Masses are in electron masses, at the polar phonons' energy from each band edge, and α is the Fröhlich coupling. The model leaves out short-range forces, which can trap a carrier whatever its α.", "The remaining notes are on the crystal's structure and ground state.", "The gap in r²SCAN is typically 20 to 30% too narrow, by our tests."], "caution": "Some of these results are doubtful; see the notes after them.", "structure": {"cell": {"a": 6.806, "b": 7.456, "c": 9.932}, "sites": [["Cd", "4a", 0, 0, 0], ["Cd", "4c", 0.1861, 0.25, 0.2632], ["O", "4c", 0.1803, 0.25, 0.0278], ["O", "8d", 0.061, 0.5526, 0.7812], ["H", "4c", 0.3092, 0.25, 0.9873], ["H", "8d", 0.079, 0.0487, 0.7219], ["Cl", "4c", 0.1908, 0.25, 0.5394]], "relaxed_in": "r²SCAN", "starting_structure": "a calculated one from the Materials Project"}, "values": {"electron_frohlich_coupling": 2.38, "electron_polaron_binding_meV": 88, "electron_polaron_mass_m_e": 0.6, "hole_frohlich_coupling": 5.68, "hole_polaron_binding_meV": null, "hole_polaron_mass_m_e": null, "mean_longitudinal_polar_phonon_meV": 36}, "ground_state": {"method": "r²SCAN", "program": "dft", "energy_above_hull_meV_per_atom": 0, "magnetic_order": "none"}, "notes_on_the_results": {"notes": ["ε∞ is 2.91 and ε₀ is 6.41, and 1/ε∞ − 1/ε₀, as a mean over directions, is 0.188. The longitudinal polar modes that screen most lie between 17 and 84 meV. One mean stands for them only roughly.", "Electrons, at Γ: the conductivity mass is 0.38, and α uses ⟨√m⟩² = 0.38. Summed over the polar modes, α is 2.38, and with a mean phonon of 36 meV the length √(ħ/2mω) is 16.9 Å. The polaron is bound by 87.7 meV, and its mass is 0.60.", "Holes, at Γ: the conductivity mass is 2.0, and α uses ⟨√m⟩² = 2.2. Summed over the polar modes, α is 5.68, and with a mean phonon of 36 meV the length √(ħ/2mω) is 7.0 Å. The polaron is bound by 226 meV, and its mass is 19. With the band's anisotropy, the coupling is taken to add to the polaron's mass as α = 6.47 would in a round band. By direction and band, the masses run from about 1.2 to 5.1 or more, so one mass stands for them only roughly. The polaron's binding and mass count as no value, since so strongly coupled a carrier may well trap itself and hop, which a large polaron's model doesn't describe."]}, "run_times": {"this_property": ["r²SCAN DFPT Γ-point phonons, permittivity and Born charges with their ground state (36 atoms, 36 k-points, further k-points of its own for the field's response): 4.2 min on 16 vCPUs (Intel Xeon).", "r²SCAN single point with band energies, 3 runs (36 atoms, 24 k-points): from 8 s (bands at 7 k-points) to 26 s (bands at 56 k-points) on 16 vCPUs (Intel Xeon), summing to 48 s.", "r²SCAN single point with band energies (36 atoms, 24 k-points, bands at 4 k-points): 29 s on 4 vCPUs (Intel Xeon).", "Together these used 82 vCPU-minutes."]}}